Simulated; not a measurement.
{"formula": "Ni0.5Rh0.5Al", "space_group": "Pm-3m", "property": "random alloy", "of": {"alloy": "Ni1-xRhxAl", "x": 0.5}, "method": {"name": "r²SCAN on a special quasirandom cell of 60 atoms, at 0 K and without the entropy of mixing", "program": "The DFT code, and icet 4.0 for the arrangement", "known_error": "We have no test on such alloys, and in our tests on eight alloys of two metals, the mixing energy missed the measured or fitted one by 17 meV per atom on average, and by 48 in Cu–Au."}, "notes": ["Neither end member was found to have moments, and the cell was calculated without spin.", "The distances are means over each shared site's 8 nearest atoms.", "The formation energy is relative to ferromagnetic fcc Ni, fcc Rh and fcc Al."], "caution": "Some of these results are doubtful; see the notes after them.", "structure": {"cell": {"a": 2.929}, "sites": [[{"Ni": 0.5, "Rh": 0.5}, "1a", 0, 0, 0], ["Al", "1b", 0.5, 0.5, 0.5]], "relaxed_in": "r²SCAN", "starting_structure": "one between the relaxed NiAl and RhAl, both begun in the structure of NiAl, which is a measured one from the Crystallography Open Database"}, "values": {"mixing_energy_meV_per_atom": 33.9, "interaction_parameter_eV_per_shared_site": 0.272, "formation_energy_eV_per_atom": -0.887, "density_g_per_cm3": 7.13, "volume_Å3_per_atom": 12.56, "volume_above_vegards_law_percent": 0.9, "mean_nearest_neighbour_distances_Å": {"Ni–Al": 2.52, "Rh–Al": 2.56}}, "ground_state": {"method": "r²SCAN", "program": "dft", "energy_above_hull_meV_per_atom": 34}, "notes_on_the_results": {"notes": ["The mixing energy takes the end members on the cell's own k-points, and would be 33.9 meV per atom with them on their usual meshes. In our tests on small cells of metals, the k-points left errors of up to 4 meV per atom in the mixing energy.", "The structure is the supercell's average, in NiAl's symmetry, and the atoms lie up to 0.10 Å from its sites. A learned potential took the relaxation's first steps, and DFT finished it.", "Another structure of this formula, one built by analogy with a form of CoNiAl₂, in space group P4/mmm, lies 10 meV per atom below the crystal. That structure has a formation energy of −0.897 eV per atom and 12.5 Å³ per atom, and is listed with 4 atoms in its primitive cell. On its own mesh of k-points, that structure's gap is zero in r²SCAN."]}, "run_times": {"this_property": ["r²SCAN single point, 10 runs (2 atoms): from 3 s (500 k-points, spin-polarised) to 31 s (4,200 k-points) on 4 vCPUs, summing to 89 s.", "r²SCAN single point (60 atoms, 140 k-points): 2.9 min on 16 vCPUs (AMD EPYC).", "r²SCAN relaxation, 4 runs (2 atoms): from 4 s (3,456 k-points, 5 steps) to 7 s (8,788 k-points, 3 steps) on 4 vCPUs, summing to 23 s.", "r²SCAN relaxation (60 atoms, 60 k-points, 5 steps): 3.1 min on 16 vCPUs (AMD EPYC).", "r²SCAN single point with band energies, 2 runs (2 atoms, bands at 288 k-points): 3 s (2,048 k-points) and 6 s (13×13×13 k-mesh) on 4 vCPUs.", "The learned potential PET-MAD, first guess at the structure, which DFT may not use (2 atoms): 13 s on 4 vCPUs (AMD EPYC).", "The learned potential PET-MAD, relaxations of the shaken end members, with the choice of their supercell (60 atoms): 31 s on 4 vCPUs (AMD EPYC).", "icet and the learned potential PET-MAD, search for a special quasirandom structure, and its relaxation to start DFT from (60 atoms): 34 s on 4 vCPUs (AMD EPYC).", "Together these used 1.8 vCPU-hours.", "Its runs, timed or not, include those on its pure end members."]}}